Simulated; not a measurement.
{"formula": "ZnSe", "space_group": "F-43m", "property": "point defect", "of": {"defect": "Br on Se's site"}, "method": {"name": "HSE06 supercell at one k-point, with the atoms relaxed from where r²SCAN left them after a search in PBEsol, and corrected for its size, with r²SCAN's changes of energy in a larger supercell of 128 atoms", "program": "VASP 6.6.1, with our DFT code for the band gap and the permittivities, and pydefect 0.10.1 for the correction", "known_error": "Twenty donors' levels were 0.13 eV from measured ones on average, but the eight deeper than 0.1 eV were 0.3 off and the worst 1.2; those tests had no larger supercell and no relaxation in the hybrid."}, "notes": ["Charges from +1 to −1 were calculated, in a supercell of 54 atoms whose images lie 12.0 Å apart. There, at one mean-value k-point, away from Γ, VASP relaxed nine defect structures with PBEsol, and then, with r²SCAN, the best at each charge that the defect held. A relaxation stops, often at its first step in the second functional, once it is predicted to gain under 4 meV more in the first or 8 meV in the second, and that gain is counted. One that runs out of steps may have up to 50 meV left. The size correction (after Kumagai and Oba) uses a static permittivity of 9.5.", "Only the nearest neighbours are listed, so longer bonds may be left out.", "The remaining notes are on the crystal's structure and ground state.", "The gap in r²SCAN is typically 20 to 30% too narrow, by our tests."], "caution": "Some of these results are doubtful; see the notes after them.", "structure": {"cell": {"a": 5.666}, "sites": [["Zn", "4a", 0, 0, 0], ["Se", "4c", 0.25, 0.25, 0.25]], "relaxed_in": "r²SCAN", "starting_structure": "a measured one from the Crystallography Open Database"}, "values": {"host_band_gap_eV": 2.42, "stable_charges": [1, 0], "transition_levels": [{"charges": "+1/0", "above_valence_band_eV": 2.4, "below_conduction_band_eV": 0.02, "kind": "shallow donor"}]}, "ground_state": {"method": "r²SCAN", "program": "our DFT code", "energy_above_hull_meV_per_atom": 0, "magnetic_order": "none"}, "notes_on_the_results": {"notes": ["VASP then relaxed the perfect cell and four of the defect's structures in HSE06, on the same lattice. The perfect cell's atoms hardly moved. The valence-band top is the perfect cell's highest level, moved by r²SCAN's step from its k-point to the true top, and the gap of 2.4 eV is HSE06's by our DFT code.", "With r²SCAN, VASP also relaxed the states that are stable or nearly so in a larger supercell, of 128 atoms whose images lie 16.0 Å apart, and corrected them likewise. That changed their energies by −0.01 eV at +1. HSE06 wasn't run in that cell, and its energies at those charges are given the same changes.", "As the Fermi level rises through the gap, the defect's charge goes from +1 to 0. (+1/0) is shallow: no deeper state of its electron was found, and a hydrogen-like model with a calculated band mass of 0.14 free-electron masses binds it by roughly 0.021 eV. No negative state was found to be stable in the gap.", "Counting from the valence-band top, the study from r²SCAN's energies, in the same gap, has (+1/0) shallow, about 0.021 eV from the conduction-band bottom by a hydrogen-like model.", "At a charge of +1, it has 4 Zn at 2.65 to 2.72 Å, where Se had 4 Zn at 2.45 Å.", "The defect's own relaxation in HSE06 gained 0.00 eV at +1, 0.01 eV at 0 and 0.02 eV at −1.", "At a charge of −1 the extra electrons spread widely from each of the search's usual starting structures that settled in PBEsol, whose conduction band lies too low. So four distorted starting structures were relaxed again at a k-point where that band lies 0.85 eV higher. The lowest structure that kept those electrons localised was relaxed in r²SCAN at the usual k-point, and kept them there too.", "These further numbers aren't settled. Another state at a charge of 0 isn't counted, since some of the charge is in a band. If it is counted, then by HSE06's own states, at +1, 0 and −1, (+1/0) lies 0.79 eV inside the conduction band. The energy of so spread an electron depends on the cell. At its one k-point, the perfect crystal's lowest empty level lies 1.15 eV above the conduction-band bottom, and the electron gains up to 0.11 eV by exchange with itself.", "A shallow level's depth isn't the hybrid's own, since the model takes its mass and permittivity from the study in r²SCAN. HSE06 often makes so wide a gap too narrow, by a few tenths of an eV or, in the widest, by over 2 eV, so levels may lie further from one edge or both than is given, and one just inside the true gap may be missed."]}, "run_times": {"this_property": ["Our DFT code, r²SCAN single point (2 atoms, 6×6×6 k-mesh): 4 s on 4 vCPUs (Intel Xeon).", "Our DFT code, HSE06 single point (2 atoms, 6×6×6 k-mesh): 4 s on 16 vCPUs (Intel Xeon).", "Our DFT code, r²SCAN single point with band energies (2 atoms, 7×7×7 k-mesh, bands at 4 k-points): 4 s on 4 vCPUs (Intel Xeon).", "Our DFT code, r²SCAN DFPT Γ-point phonons, permittivity and Born charges with their ground state (2 atoms, 7×7×7 k-mesh, 10×10×10 k-mesh for the density and further k-points of its own for the field's response): 21 s on 4 vCPUs (Intel Xeon).", "pydefect, finite-size charge corrections, 12 runs: 2 to 3 s each on 4 vCPUs, summing to 26 s.", "Its runs, timed or not, include those on the perfect crystal, and the semilocal search for the defect's structures."]}}